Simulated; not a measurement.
{"material": "amorphous SiO₂/largely crystalline HfO₂ with an oxide layer of 50% Al and 50% Ra", "family": "dipole layers between amorphous silica and largely crystalline hafnia", "design": {"dopant": "Ra", "codopant": "Al", "share": 50}, "added_cations_1e14_per_cm2": {"Al": 3.63, "Ra": 3.63}, "method": "Learned potentials made this structure. NEP89 quenched the two films, and PET-MAD relaxed them, and then, with every mass set to 25 u, melted the middle of the stack at 5000 K, held it at 3200 K for 4.5 ps, cooled it to 1400 K in 9 ps and then to 100 K, and relaxed it. r²SCAN at 500 eV (PAW, Γ point, dipole correction) then relaxed it for up to 12 steps, towards 0.12 eV/Å. Atoms tagged 0 stayed where the potentials put them, and those tagged 2 moved as one body. The undoped stacks' and crystalline oxides' values were calculated beforehand in the DFT code, with the same PAW files. A threshold shift is the vacuum step of a blank, which is the same stack with a layer of HfO₂, less this stack's.", "check_against_measurements": "This method missed its check: for six elements, differences between mean shifts were 0.32 V off, where 0.25 was allowed and predicting no change gives 0.44. That supports a large change's direction, and not its size. The other quantities are unchecked. Measured with Al alone, in other stacks: +40 mV for each 10¹⁴/cm² (Suarez-Segovia et al., IEEE Electron Device Letters), and +0.12 V for 0.56 nm of its oxide (Zheng et al., IEEE Transactions on Electron Devices, 2022). No measured shift was compared for Ra.", "limits": "There is no silicon channel, gate metal or fixed charge, and the layer was put at the interface by hand. The potentials have no explicit long-range electrostatics. PET-MAD's energies favour large dipoles more than r²SCAN's do, so it probably exaggerates differences between layers. The slab's free faces can set its gap. The melt's height is fixed by an assumed volume for each oxide, which the added thickness mostly repeats.", "note": "This is one small glass. Its step scatters from glass to glass by 0.6 to 1.2 V, depending on the layer, so only the mean of many is a prediction. A state's shares are as the DFT code divides it among the atoms, and another division would give other shares.", "zero_of_the_shifts": "The blank only adds HfO₂ to HfO₂, which should shift nothing, yet its vacuum step lies 0.26 ± 0.05 V from that of the stack with no layer, for an unknown cause. So the zero of these shifts is unsure by about that much, and those from the blank were mostly more negative than the measured ones.", "threshold_shift_of_all_cells_V": {"mean": -0.494, "standard_error": 0.077, "cells": 127, "mean_from_the_stack_with_no_layer": -0.227}, "r2SCAN": {"vacuum_step_hafnia_less_silica_eV": 0.051, "slab_gap_eV": 4.082, "highest_filled_state_shares": {"O": 0.94, "Si": 0.0, "Hf": 0.02, "Ra": 0.02, "Al": 0.02}, "lowest_empty_state_shares": {"O": 0.7, "Si": 0.28, "Hf": 0.01, "Ra": 0.01, "Al": 0.0}, "threshold_shift_V": -0.848, "largest_force_left_eV_per_angstrom": 0.192, "dopants": {"Al": {"effective_coordination_number": 4.18, "oxygen_bond_angstrom": 1.793, "share_of_its_oxygens_on_Si": 0.27, "share_of_its_oxygens_on_Hf": 0.67}, "Ra": {"effective_coordination_number": 5.63, "oxygen_bond_angstrom": 2.772, "share_of_its_oxygens_on_Si": 0.35, "share_of_its_oxygens_on_Hf": 0.6}}, "Si_O_Si_bridges": 45, "oxygens_on_one_Si": 6, "O_O_bonds": 0}, "structure_from_the_learned_potentials": {"cell_angstrom": [10.5, 10.5, 29.0], "elements": "O Si O O Si O O O Si O O O Si Si O O Si O O Si Si Si O O O O O O O Si Si O O Si O Si Si O Si O O O O O O O Si O O Si O Si O Si O Si O O O Si O O O Si O O Si Si O O O O O O Hf O O Hf O Hf O Hf O O Hf O O O O O O Hf O O Hf Hf O O Hf O Hf O O O O O O Hf Hf Hf O Hf O Hf Hf O Hf O O O O Hf O O O Hf Hf O O Hf O O O Hf O O Hf O O O Hf O O O Ra O O O O Ra Al O Al Ra O O Ra O O Al Al O", "tags": "111010011110011110000000011011011100110100001000111110100110100100001011222122221211212122112121111122112111112221121122112212211222121112221221111111111111111111", "positions_angstrom": [[9.283, 7.239, 12.168], [8.298, 8.539, 12.237], [5.704, 5.838, 9.109], [5.727, 4.44, 7.212], [3.707, 0.755, 12.709], [9.86, 3.636, 5.813], [4.069, 10.345, 7.551], [7.445, 7.285, 9.809], [1.914, 1.578, 10.746], [7.171, 4.02, 9.679], [5.755, 5.913, 11.612], [3.89, 1.062, 5.209], [5.192, 7.603, 5.997], [5.796, 1.869, 10.888], [0.835, 4.711, 9.675], [3.073, 6.102, 9.244], [1.448, 6.148, 9.244], [2.062, 2.992, 5.561], [9.553, 6.292, 5.971], [6.739, 4.906, 8.37], [4.602, 10.347, 6.006], [10.162, 10.208, 6.438], [0.714, 2.523, 7.749], [4.682, 3.587, 5.124], [3.867, 2.398, 7.467], [8.508, 7.453, 16.302], [1.654, 3.032, 11.452], [0.279, 1.008, 5.641], [8.906, 2.259, 8.991], [8.358, 8.527, 9.291], [3.622, 2.554, 5.848], [0.929, 7.192, 10.408], [5.16, 3.295, 11.306], [6.186, 7.248, 10.822], [6.201, 0.14, 6.173], [4.479, 6.776, 8.84], [0.398, 6.987, 11.996], [2.302, 0.528, 11.908], [4.22, 1.172, 8.493], [3.042, 1.357, 9.621], [7.399, 4.626, 5.236], [4.439, 8.884, 5.299], [8.222, 4.952, 7.684], [5.248, 6.187, 5.202], [5.579, 1.423, 9.327], [1.017, 6.368, 7.678], [5.783, 4.693, 5.62], [9.318, 7.638, 8.306], [0.624, 5.362, 12.235], [0.496, 4.165, 11.165], [4.654, 9.672, 17.906], [5.175, 4.574, 12.312], [8.322, 9.166, 13.75], [8.778, 4.847, 6.137], [5.075, 0.721, 11.798], [7.301, 9.563, 6.676], [8.658, 9.953, 5.897], [0.48, 1.203, 10.163], [1.206, 7.853, 13.048], [10.303, 7.266, 7.062], [7.393, 1.947, 11.176], [10.142, 0.188, 7.993], [4.367, 7.405, 7.367], [8.268, 2.994, 10.27], [7.586, 9.566, 8.279], [0.325, 8.695, 6.408], [10.347, 1.604, 8.76], [0.586, 2.57, 6.133], [9.47, 3.598, 11.174], [6.732, 8.081, 6.274], [8.708, 9.268, 10.746], [4.849, 7.855, 10.06], [8.892, 9.375, 21.861], [5.392, 6.652, 22.06], [1.893, 8.126, 23.446], [3.446, 1.492, 16.428], [3.634, 1.73, 23.87], [0.139, 0.29, 22.34], [5.386, 4.123, 21.864], [0.139, 5.539, 22.347], [2.347, 2.293, 18.924], [5.394, 8.125, 23.451], [3.628, 6.354, 17.358], [0.482, 8.061, 19.216], [7.14, 0.288, 22.347], [3.411, 5.212, 20.2], [7.138, 1.728, 23.875], [6.67, 3.046, 15.925], [0.142, 9.421, 23.813], [1.89, 6.652, 22.058], [8.969, 4.899, 17.85], [0.428, 1.197, 18.572], [1.889, 1.402, 22.054], [6.894, 4.809, 19.41], [8.886, 2.875, 23.451], [2.023, 9.124, 19.802], [7.207, 9.987, 19.686], [2.793, 8.385, 15.776], [6.606, 3.275, 17.878], [3.889, 4.134, 15.394], [1.887, 2.874, 23.447], [7.146, 9.422, 23.823], [5.897, 8.196, 15.354], [5.983, 1.324, 18.009], [3.642, 6.982, 23.87], [3.597, 7.907, 19.847], [0.659, 1.89, 16.739], [3.928, 1.152, 18.315], [2.248, 3.172, 16.526], [7.674, 6.421, 17.788], [0.139, 1.727, 23.871], [3.64, 5.539, 22.345], [8.891, 6.652, 22.059], [4.46, 8.058, 16.729], [1.737, 4.073, 19.754], [8.889, 1.405, 22.058], [4.702, 5.529, 18.748], [8.372, 7.342, 19.362], [3.644, 9.424, 23.822], [0.144, 6.979, 23.874], [1.625, 4.584, 17.813], [9.232, 9.03, 19.76], [5.398, 9.372, 21.865], [5.39, 1.401, 22.061], [0.058, 2.76, 19.807], [8.893, 8.126, 23.448], [7.139, 5.537, 22.348], [0.102, 5.256, 20.217], [5.826, 7.366, 18.521], [3.639, 0.288, 22.344], [7.13, 4.17, 23.825], [1.896, 9.373, 21.86], [1.509, 3.525, 14.732], [5.386, 2.876, 23.45], [9.366, 10.358, 18.223], [1.979, 10.347, 18.209], [5.267, 8.994, 19.742], [8.881, 4.124, 21.867], [7.144, 6.978, 23.876], [1.887, 4.123, 21.864], [9.013, 4.034, 19.652], [0.132, 4.17, 23.821], [3.635, 4.173, 23.822], [3.83, 0.066, 20.188], [5.861, 0.89, 14.933], [6.01, 4.432, 13.678], [4.624, 3.509, 18.287], [6.119, 5.307, 16.863], [0.29, 10.454, 20.317], [1.282, 10.418, 14.997], [7.643, 8.718, 15.434], [3.62, 4.878, 12.693], [7.625, 0.457, 18.108], [0.768, 6.772, 16.857], [3.754, 10.106, 13.795], [7.53, 10.167, 16.451], [3.742, 7.595, 13.258], [3.653, 2.174, 13.432], [8.206, 2.276, 18.699], [2.993, 3.734, 13.87], [5.638, 4.37, 15.385], [6.685, 8.211, 12.049]]}, "structure_after_r2SCAN": {"cell_angstrom": [10.5, 10.5, 29.0], "elements": "O Si O O Si O O O Si O O O Si Si O O Si O O Si Si Si O O O O O O O Si Si O O Si O Si Si O Si O O O O O O O Si O O Si O Si O Si O Si O O O Si O O O Si O O Si Si O O O O O O Hf O O Hf O Hf O Hf O O Hf O O O O O O Hf O O Hf Hf O O Hf O Hf O O O O O O Hf Hf Hf O Hf O Hf Hf O Hf O O O O Hf O O O Hf Hf O O Hf O O O Hf O O Hf O O O Hf O O O Ra O O O O Ra Al O Al Ra O O Ra O O Al Al O", "tags": "111010011110011110000000011011011100110100001000111110100110100100001011222122221211212122112121111122112111112221121122112212211222121112221221111111111111111111", "positions_angstrom": [[9.214, 7.03, 12.018], [8.372, 8.42, 12.211], [5.673, 5.8, 9.109], [5.727, 4.44, 7.212], [3.757, 0.62, 12.648], [9.86, 3.636, 5.813], [4.069, 10.345, 7.551], [7.425, 7.275, 9.733], [1.931, 1.488, 10.751], [7.206, 4.033, 9.674], [5.922, 5.874, 11.637], [3.89, 1.062, 5.209], [5.192, 7.603, 5.997], [5.83, 1.859, 10.857], [0.884, 4.652, 9.655], [3.071, 6.107, 9.232], [1.447, 6.108, 9.236], [2.062, 2.992, 5.561], [9.553, 6.292, 5.971], [6.739, 4.906, 8.37], [4.602, 10.347, 6.006], [10.162, 10.208, 6.438], [0.714, 2.523, 7.749], [4.682, 3.587, 5.124], [3.867, 2.398, 7.467], [8.866, 6.975, 16.261], [1.684, 2.952, 11.435], [0.279, 1.008, 5.641], [8.908, 2.269, 8.945], [8.368, 8.522, 9.287], [3.622, 2.554, 5.848], [0.92, 7.13, 10.397], [5.249, 3.296, 11.312], [6.24, 7.225, 10.825], [6.201, 0.14, 6.173], [4.479, 6.776, 8.84], [0.34, 6.887, 11.963], [2.357, 0.357, 11.814], [4.22, 1.172, 8.493], [3.037, 1.336, 9.589], [7.399, 4.626, 5.236], [4.439, 8.884, 5.299], [8.222, 4.952, 7.684], [5.248, 6.187, 5.202], [5.594, 1.462, 9.279], [1.017, 6.368, 7.678], [5.783, 4.693, 5.62], [9.318, 7.638, 8.306], [0.691, 5.287, 12.216], [0.553, 4.09, 11.147], [5.258, 8.966, 17.811], [5.488, 4.501, 12.398], [8.528, 8.949, 13.731], [8.778, 4.847, 6.137], [5.118, 0.689, 11.716], [7.301, 9.563, 6.676], [8.658, 9.953, 5.897], [0.479, 1.175, 10.152], [1.059, 7.804, 13.025], [10.303, 7.266, 7.062], [7.436, 1.904, 11.114], [10.142, 0.188, 7.993], [4.367, 7.405, 7.367], [8.294, 2.986, 10.249], [7.586, 9.566, 8.279], [0.325, 8.695, 6.408], [10.347, 1.604, 8.76], [0.586, 2.57, 6.133], [9.513, 3.56, 11.143], [6.732, 8.081, 6.274], [8.791, 9.194, 10.736], [4.866, 7.814, 10.087], [9.489, 8.497, 21.79], [5.989, 5.774, 21.99], [2.49, 7.248, 23.375], [4.05, 0.826, 16.401], [4.231, 0.852, 23.799], [0.736, -0.588, 22.269], [5.982, 3.244, 21.793], [0.736, 4.66, 22.276], [2.976, 1.562, 18.929], [5.992, 7.247, 23.38], [4.047, 5.847, 16.937], [0.944, 7.357, 19.031], [7.737, -0.59, 22.276], [4.025, 4.436, 20.178], [7.735, 0.85, 23.804], [7.241, 2.467, 15.879], [0.739, 8.543, 23.742], [2.487, 5.773, 21.987], [9.671, 4.452, 17.79], [1.032, 0.507, 18.475], [2.486, 0.524, 21.983], [7.579, 4.085, 19.338], [9.483, 1.996, 23.38], [2.533, 8.296, 19.687], [7.718, 9.386, 19.671], [3.219, 7.938, 15.45], [6.986, 2.702, 17.842], [4.624, 3.376, 15.327], [2.484, 1.996, 23.376], [7.742, 8.543, 23.752], [6.309, 7.778, 15.156], [6.414, 0.774, 18.191], [4.239, 6.104, 23.799], [4.132, 7.054, 19.572], [1.375, 1.412, 16.764], [4.43, 0.32, 18.25], [3.082, 2.661, 16.677], [8.198, 5.815, 17.751], [0.736, 0.849, 23.8], [4.237, 4.661, 22.274], [9.488, 5.774, 21.988], [4.828, 7.585, 16.423], [2.325, 3.327, 19.75], [9.486, 0.527, 21.987], [4.914, 5.113, 18.506], [8.714, 6.782, 19.382], [4.241, 8.546, 23.751], [0.74, 6.101, 23.804], [2.428, 4.081, 17.938], [9.771, 8.372, 19.641], [5.994, 8.494, 21.794], [5.987, 0.523, 21.99], [0.604, 2.039, 19.659], [9.49, 7.247, 23.377], [7.736, 4.659, 22.278], [0.692, 4.493, 20.195], [6.314, 6.648, 18.415], [4.236, -0.59, 22.273], [7.727, 3.292, 23.754], [2.493, 8.495, 21.79], [2.098, 3.664, 15.16], [5.983, 1.998, 23.379], [9.872, 9.797, 18.17], [2.548, 9.581, 18.116], [5.871, 8.232, 19.637], [9.478, 3.246, 21.796], [7.741, 6.1, 23.805], [2.484, 3.245, 21.793], [9.58, 3.378, 19.482], [0.729, 3.292, 23.75], [4.232, 3.295, 23.751], [4.365, -0.836, 20.128], [6.259, 0.392, 14.734], [6.53, 4.166, 13.567], [4.979, 3.078, 17.995], [6.682, 4.74, 16.794], [0.903, 9.684, 20.231], [1.562, 9.918, 15.011], [8.0, 8.278, 15.446], [4.007, 4.82, 12.994], [8.112, -0.059, 18.102], [1.207, 5.89, 16.449], [3.929, 9.918, 13.64], [7.902, 9.71, 16.459], [3.626, 7.494, 12.833], [3.546, 2.019, 13.331], [8.708, 1.706, 18.49], [3.411, 3.568, 14.059], [6.31, 3.836, 15.291], [6.74, 8.242, 11.994]]}, "run_times": ["melt and quench of 2 cells with the learned potential PET-MAD, 64 runs (162 atoms): 1,942 to 4,843 s each on 4 vCPUs (AMD EPYC, Intel Xeon).", "r²SCAN relaxation, 128 runs (162 atoms): 213 to 3,487 s each on 16 vCPUs (AMD EPYC, Intel Xeon).", "HSE06 single point, 4 runs (162 atoms): 489 to 642 s each on 16 vCPUs (AMD EPYC)."]}